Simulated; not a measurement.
{"formula": "SrCa2N2", "space_group": "P-3m1", "property": "Seebeck coefficient against doping and temperature", "of": {"carriers": "electrons"}, "method": {"name": "Boltzmann equation at a constant relaxation time, on r²SCAN's bands with spin–orbit coupling", "program": "The DFT code and BoltzTraP2 26.3.1", "known_error": "In our only tests with gaps over 1 eV in r²SCAN, on three oxides and TiCoSb, whose gaps reach 2.2 eV, it fell short of all 14 measured coefficients, typically by a third."}, "notes": ["BoltzTraP2 interpolated the bands from 175 k-points that symmetry leaves distinct, and misses further points near the edges by about 1 meV.", "Each mass is that of one parabolic band with as many electrons and the same conductivity or Seebeck coefficient.", "The values without an axis are for grains of all orientations side by side.", "While one sign of carrier conducts, the coefficient depends on how the relaxation time changes with energy, and not on its length. The second set of values has scattering in proportion to the density of states, which in doped crystals missed measurements by more, nearly always falling short, and sometimes had the wrong sign.", "Doping only moves the Fermi level in the static crystal's bands, which is crude at 10²¹ per cm³. Phonon drag and polarons are left out, and whether the crystal can be so doped or so heated isn't calculated.", "The remaining notes are on the crystal's structure and ground state.", "The gap in r²SCAN is typically 20 to 30% too narrow, by our tests."], "caution": "Some of these results are doubtful; see the notes after them.", "values": {"net_doping_per_cm3": [1e+18, 1e+19, 1e+20, 1e+21], "seebeck_coefficient_microvolt_per_K": {"300 K": [-405, -242, -166, -88], "600 K": [-655, -461, -288, -144], "900 K": [-747, -550, -357, -182]}, "seebeck_coefficient_with_scattering_by_density_of_states_microvolt_per_K": {"300 K": [-291, -111, 32, -19], "600 K": [-457, -261, -83, -21], "900 K": [-558, -361, -172, -58]}, "seebeck_coefficient_by_axis_microvolt_per_K": {"a": {"300 K": [-403, -240, -164, -89], "600 K": [-655, -461, -288, -147], "900 K": [-750, -552, -360, -186]}, "c": {"300 K": [-409, -246, -169, -86], "600 K": [-655, -461, -286, -140], "900 K": [-743, -545, -352, -175]}}, "conductivity_over_relaxation_time_1e18_per_ohm_m_s": {"300 K": [0.075, 0.67, 4.4, 27], "600 K": [0.036, 0.36, 3.2, 25], "900 K": [0.027, 0.27, 2.7, 23]}, "conductivity_over_relaxation_time_by_axis_1e18_per_ohm_m_s": {"a": {"300 K": [0.069, 0.62, 4.0, 24], "600 K": [0.033, 0.33, 2.9, 23], "900 K": [0.025, 0.25, 2.4, 21]}, "c": {"300 K": [0.086, 0.78, 5.2, 32], "600 K": [0.043, 0.42, 3.8, 29], "900 K": [0.032, 0.32, 3.1, 27]}}, "fermi_level_above_the_conduction_band_bottom_eV": {"300 K": [-0.04, 0.02, 0.1, 0.21], "600 K": [-0.21, -0.09, 0.03, 0.19], "900 K": [-0.41, -0.24, -0.05, 0.15]}, "conductivity_mass_in_electron_masses": {"300 K": [0.38, 0.42, 0.64, 1.0], "600 K": [0.78, 0.79, 0.87, 1.1], "900 K": [1.0, 1.0, 1.1, 1.2]}, "seebeck_mass_in_electron_masses": {"300 K": [0.5, 0.64, 1.5, 3.1], "600 K": [1.7, 1.8, 2.1, 2.9], "900 K": [2.4, 2.4, 2.5, 2.7]}, "highest_power_factor_over_relaxation_time_1e10_W_per_m_K2_s": {"300 K": 21, "600 K": 52, "900 K": 76}, "doping_at_that_power_factor_per_cm3": {"300 K": 8e+20, "600 K": 1e+21, "900 K": 1e+21}, "seebeck_coefficient_at_that_power_factor_microvolt_per_K": {"300 K": -97, "600 K": -144, "900 K": -182}, "with_a_coefficient_of_at_least_100_microvolt_per_K": {"highest_power_factor_over_relaxation_time_1e10_W_per_m_K2_s": {"300 K": 21}, "doping_at_that_power_factor_per_cm3": {"300 K": 7e+20}, "seebeck_coefficient_at_that_power_factor_microvolt_per_K": {"300 K": -101}}, "gap_of_these_bands_eV": 2.12}, "structure": {"cell": {"a": 3.973, "c": 6.75}, "sites": [["Sr", "1a", 0, 0, 0], ["Ca", "2d", "1/3", "2/3", 0.3515], ["N", "2d", "1/3", "2/3", 0.7442]], "relaxed_in": "r²SCAN", "starting_structure": "a calculated one from the Alexandria database"}, "ground_state": {"method": "r²SCAN", "program": "dft", "energy_above_hull_meV_per_atom": 37, "magnetic_order": "none"}, "notes_on_the_results": {"notes": ["The bands have a gap of 2.12 eV, against a gap of 2.12 eV without spin–orbit coupling.", "Within 0.3 eV of their bottom, the conduction bands have minima at Γ (one valley), at M (3 valleys, 0.10 eV higher) and at K (2 valleys, 0.17 eV higher). Valleys with a barrier of under 15 meV between them count as one.", "The highest power factor is sought among the dopings of 10¹⁷ to 10²¹ per cm³ that give the coefficient the carriers' own sign, and leave the Fermi level within 0.5 eV of the gap. At 600 and 900 K it is still rising at one of those limits. At 300 K its coefficient is under 100 μV/K in size, so the carriers' own conduction of heat would leave a poor thermoelectric."]}, "run_times": {"this_property": ["r²SCAN+SOC single point with band energies, 2 runs (5 atoms, 144 k-points): 13 s (bands at 18 k-points) and 20 s (bands at 54 k-points) on 4 vCPUs (Intel Xeon).", "r²SCAN+SOC single point with band energies (5 atoms, 144 k-points, bands at 139 k-points): 15 s on 16 vCPUs (Intel Xeon).", "BoltzTraP2, band interpolation and Boltzmann transport (5 atoms, 8 bands, 175 irreducible k-points): 6 s on 4 vCPUs (Intel Xeon).", "BoltzTraP2, band interpolation and search for valleys (5 atoms, 8 bands, 175 irreducible k-points): 3 s on 4 vCPUs (Intel Xeon).", "Together these used 6.8 vCPU-minutes."]}}